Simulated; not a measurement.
{"formula": "TlAcMn2O6", "space_group": "Imm2", "property": "magnetic ground state among collinear orders", "method": {"name": "r²SCAN+U (U = 1.7 eV on Mn)", "program": "dft", "known_error": "On oxides and halides with a U in our tests, it told rightly whether a magnet has a net moment or is an antiferromagnet in 158 of 184, missed measured ordered moments by 0.3 μB on average, and gave an order to 10 of 11 that really have none."}, "notes": ["The moments are spins alone, and a site's is that within a sphere whose radius is about 0.4 of its atom's shortest bond.", "A label such as O1 counts that element's sites, in the structure's order.", "The values with spin–orbit coupling rest on a further run, with no atom moved and the spins started along c. All the others leave it out.", "The polarisation is averaged over about 0.1 eV.", "Moments that are too large can reverse the polarisation's sign, as they do in iron."], "caution": "Some of these results are doubtful; see the notes after them.", "values": {"magnetic_order": "ferromagnetic", "kind_of_order_is_decided_in_this_method": false, "net_moment_μB_per_formula_unit": 7.6, "magnetisation_T": 0.74, "site_moments_μB": {"Mn": 3.37, "O1": -0.03}, "spin_polarisation_at_fermi_level_percent": 38, "with_spin_orbit": {"sizes_of_spin_moments_μB": {"Mn": 3.37}, "net_spin_moment_μB_per_formula_unit": 7.59}, "without_it_on_the_same_k_points": {"sizes_of_spin_moments_μB": {"Mn": 3.37}, "net_spin_moment_μB_per_formula_unit": 7.58}, "list_of_orders": [{"order": "parallel spins", "energy_meV_per_magnetic_atom": 0}, {"order": "spins opposed in none of the Mn–Mn pairs at 3.88 Å, 1/4 at 3.92 Å, none at 3.94 Å and half at 5.51 Å", "energy_meV_per_magnetic_atom": 54}, {"order": "spins opposed in none of the Mn–Mn pairs at 3.88 Å, half at 3.92 Å, none at 3.94 Å and all at 5.51 Å", "energy_meV_per_magnetic_atom": 106}, {"order": "spins opposed in all of the Mn–Mn pairs at 3.88 Å, none at 3.92 Å, all at 3.94 Å and none at 5.51 Å", "energy_meV_per_magnetic_atom": 109}, {"order": "spins opposed in all of the Mn–Mn pairs at 3.88 Å, all at 3.92 Å, all at 3.94 Å and none at 5.51 Å", "energy_meV_per_magnetic_atom": 453}]}, "structure": {"cell": {"a": 5.572, "b": 7.816, "c": 5.512}, "sites": [["Tl", "2a", 0, 0, 0], ["Mn", "4d", 0, 0.2517, 0.4849], ["Ac", "2b", 0, 0.5, 0.9828], ["O", "2a", 0, 0, 0.5804], ["O", "2b", 0, 0.5, 0.4311], ["O", "8e", 0.2381, 0.2106, 0.2228]], "relaxed_in": "r²SCAN+U (U = 1.7 eV on Mn)", "starting_structure": "a calculated one from the Alexandria database"}, "ground_state": {"method": "r²SCAN+U", "program": "dft", "energy_above_hull_meV_per_atom": 55}, "notes_on_the_results": {"notes": ["By their coarse meshes of k-points, the list's energies can be several meV off.", "The pairs that O bridges at over 140° are Mn–O–Mn at 3.88 to 3.94 Å (150 to 163°).", "This is the lowest state found from ten collinear starts. The list's distances and energies, per Mn, are from rougher runs with fewer k-points, on the structure relaxed from parallel spins. With the two compared states relaxed and with the full k-points, the best other state lies 38 meV per Mn higher. The best other state turns over less often than the simplest orders do, as with two layers up and two down, or unevenly, as with one spin in four. Against parallel spins, the lowest of the simplest lies at +106 meV per Mn in the rougher runs. The list leaves out further states, from +138 up.", "The best other state, which lay at +54 meV per Mn in the rougher runs, has relaxed into a structure that differs from the ground state's by a strain of up to 1.5% and shifts of up to 0.12 Å. A start with parallel spins that is relaxed from there reaches no clearly lower form.", "The electrons with a U may settle in several states, and this is the lowest that a search found in this cell.", "The crystal comes out as a metal with its U, which suits insulators: a U favours moments, and an order of charges or orbitals that would open a gap can be missed."]}}